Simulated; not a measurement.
{"formula": "Cu14GeSi", "space_group": "Amm2", "property": "Bader charges", "method": {"name": "r²SCAN, with Bader's analysis of the density", "program": "our DFT code", "known_error": "In our tests on over 100 crystals, our DFT code's and VASP's mean charges of an element differed by 0.01 e in the median, and by about 0.3 e at most, in perchlorates, where our DFT code's match a calculation with all the electrons."}, "notes": ["A Bader charge is not an oxidation state: in a salt it's usually smaller, and in an alloy it also counts how the atoms share the space.", "Our own script averages the atoms' charges, and gives any maximum of the density on a bond between two like atoms of a non-metal or metalloid to those atoms.", "Electrons between the atoms, as in an electride, count as an atom's unless the density has a maximum there."], "values": {"mean_charges_e": {"Cu": 0.0, "Ge": -0.07, "Si": 0.05}, "mean_basin_volumes_Å3": {"Cu": 11.5, "Ge": 14.0, "Si": 13.2}}, "structure": {"cell": {"a": 8.237, "b": 5.201, "c": 8.787}, "sites": [["Cu", "2a", 0, 0, -0.0001], ["Cu", "2a", 0, 0, 0.5], ["Cu", "4c", 0.2451, 0, 0.1697], ["Cu", "4c", 0.2501, 0, 0.6709], ["Cu", "4d", 0, 0.2486, 0.75], ["Cu", "4e", 0.5, 0.2492, 0.0864], ["Cu", "8f", 0.249, 0.2471, 0.9203], ["Ge", "2b", 0.5, 0, 0.3359], ["Si", "2b", 0.5, 0, 0.8363]], "relaxed_in": "r²SCAN", "starting_structure": "a calculated one from the Alexandria database"}, "ground_state": {"method": "r²SCAN", "program": "our DFT code", "energy_above_hull_meV_per_atom": 52, "magnetic_order": "none"}, "run_times": {"this_property": ["Our DFT code, r²SCAN single point with Bader charges (16 atoms, 1,200 k-points): 2.1 min on 16 vCPUs (Intel Xeon)."]}}